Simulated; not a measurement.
{"series": "Ions by the loss of Me from GeH₄₋ₙMeₙ, in the gas", "what_changes": "the number of H ligands that Me replaces, n", "about": "These values are gathered from the members' own records, and the series may have further members that aren't given here. A pair of members is compared in the methods that have both. The methods disagree on it if two put it in opposite orders, each by more than any stated margin, and it's otherwise too close to tell if one is within that margin. Signs are counted likewise. A percentage is null where the mean size is within the margin. Agreement between methods doesn't show that they're right.", "quantities": [{"quantity": "the threshold at 0 K of dissociative attachment, with the electron on what is lost, in eV", "methods_and_checks": ["A threshold is the least energy that an electron has to bring for the parts at rest, with no barrier or resonance calculated, and a negative one means that the step gives out energy. Single points in PySCF, in a triple-zeta basis with diffuse functions (quadruple zeta for CCSD(T)), on ωB97X-D3(BJ) structures, with a shared spin–orbit shift and, unless the value is vertical, zero-point energy. A member may never have been made. Each ion has the lowest form that any start reached. Other isomers weren't searched for, and may lie lower. Thresholds of attachment aren't checked against measurements."], "members": [{"member": "e⁻ + GeH3Me → GeH3 + CH3⁻", "ωB97M-V": 3.25, "PBE0-D3(BJ)": 3.32, "r²SCAN-D4": 3.19, "B2GP-PLYP-D3(BJ)": 3.33, "CCSD(T)": 3.27}, {"member": "e⁻ + GeH2Me2 → GeH2Me + CH3⁻", "ωB97M-V": 3.3, "PBE0-D3(BJ)": 3.35, "r²SCAN-D4": 3.23, "B2GP-PLYP-D3(BJ)": 3.38, "CCSD(T)": 3.33}, {"member": "e⁻ + GeHMe3 → GeHMe2 + CH3⁻", "ωB97M-V": 3.34, "PBE0-D3(BJ)": 3.38, "r²SCAN-D4": 3.27, "B2GP-PLYP-D3(BJ)": 3.41, "CCSD(T)": 3.38}, {"member": "e⁻ + GeMe4 → GeMe3 + CH3⁻", "ωB97M-V": 3.39, "PBE0-D3(BJ)": 3.42, "r²SCAN-D4": 3.3, "B2GP-PLYP-D3(BJ)": 3.45, "CCSD(T)": 3.43}], "agreement": {"margin": 0.05, "all methods": {"on_each_member's_sign": {"agree": 4, "disagree": 0}, "on_each_pair's_order": {"agree": 3, "disagree": 0, "too_close_to_tell": 3}}, "PBE0-D3(BJ) against ωB97M-V": {"on_each_member's_sign": {"agree": 4, "disagree": 0}, "on_each_pair's_order": {"agree": 3, "disagree": 0, "too_close_to_tell": 3}, "mean_difference": 0.0475, "mean_absolute_difference_as_percent_of_the_mean_size": 1.4, "mean_absolute_difference_in_changes_between_members_as_percent_of_their_mean_size": 28.3}, "r²SCAN-D4 against ωB97M-V": {"on_each_member's_sign": {"agree": 4, "disagree": 0}, "on_each_pair's_order": {"agree": 3, "disagree": 0, "too_close_to_tell": 3}, "mean_difference": -0.0725, "mean_absolute_difference_as_percent_of_the_mean_size": 2.2, "mean_absolute_difference_in_changes_between_members_as_percent_of_their_mean_size": 19.6}, "B2GP-PLYP-D3(BJ) against ωB97M-V": {"on_each_member's_sign": {"agree": 4, "disagree": 0}, "on_each_pair's_order": {"agree": 3, "disagree": 0, "too_close_to_tell": 3}, "mean_difference": 0.0725, "mean_absolute_difference_as_percent_of_the_mean_size": 2.2, "mean_absolute_difference_in_changes_between_members_as_percent_of_their_mean_size": 15.2}, "CCSD(T) against ωB97M-V": {"on_each_member's_sign": {"agree": 4, "disagree": 0}, "on_each_pair's_order": {"agree": 3, "disagree": 0, "too_close_to_tell": 3}, "mean_difference": 0.0325, "mean_absolute_difference_as_percent_of_the_mean_size": 1.0, "mean_absolute_difference_in_changes_between_members_as_percent_of_their_mean_size": 15.2}}}, {"quantity": "the threshold at 0 K of dissociative ionisation, in eV", "methods_and_checks": ["A threshold is the least energy that an electron has to bring for the parts at rest, with no barrier or resonance calculated, and a negative one means that the step gives out energy. Single points in PySCF, in a triple-zeta basis with diffuse functions (quadruple zeta for CCSD(T)), on ωB97X-D3(BJ) structures, with a shared spin–orbit shift and, unless the value is vertical, zero-point energy. A member may never have been made. Each ion has the lowest form that any start reached. Other isomers weren't searched for, and may lie lower. The check that follows covers only the members that are marked as within it. On 16 measured thresholds of dissociative ionisation (of halomethanes, three hydrides and three carbonyls), ωB97M-V is off by a mean of 0.25 eV (2.1%), which passes the limit of 3% that was set beforehand, as do its trends."], "members": [{"member": "e⁻ + GeH3Me → GeH3⁺ + CH3 + 2 e⁻", "ωB97M-V": 11.2, "PBE0-D3(BJ)": 11.25, "r²SCAN-D4": 11.22, "B2GP-PLYP-D3(BJ)": 11.18, "CCSD(T)": 11.3}, {"member": "e⁻ + GeH2Me2 → GeH2Me⁺ + CH3 + 2 e⁻", "ωB97M-V": 10.59, "PBE0-D3(BJ)": 10.59, "r²SCAN-D4": 10.54, "B2GP-PLYP-D3(BJ)": 10.58, "CCSD(T)": 10.7}, {"member": "e⁻ + GeHMe3 → GeHMe2⁺ + CH3 + 2 e⁻", "ωB97M-V": 10.08, "PBE0-D3(BJ)": 10.05, "r²SCAN-D4": 9.98, "B2GP-PLYP-D3(BJ)": 10.06, "CCSD(T)": 10.21}, {"member": "e⁻ + GeMe4 → GeMe3⁺ + CH3 + 2 e⁻", "ωB97M-V": 9.68, "PBE0-D3(BJ)": 9.61, "r²SCAN-D4": 9.53, "B2GP-PLYP-D3(BJ)": 9.65, "CCSD(T)": 9.81}], "agreement": {"margin": 0.05, "all methods": {"on_each_member's_sign": {"agree": 4, "disagree": 0}, "on_each_pair's_order": {"agree": 6, "disagree": 0}}, "PBE0-D3(BJ) against ωB97M-V": {"on_each_member's_sign": {"agree": 4, "disagree": 0}, "on_each_pair's_order": {"agree": 6, "disagree": 0}, "mean_difference": -0.0125, "mean_absolute_difference_as_percent_of_the_mean_size": 0.4, "mean_absolute_difference_in_changes_between_members_as_percent_of_their_mean_size": 7.7}, "r²SCAN-D4 against ωB97M-V": {"on_each_member's_sign": {"agree": 4, "disagree": 0}, "on_each_pair's_order": {"agree": 6, "disagree": 0}, "mean_difference": -0.07, "mean_absolute_difference_as_percent_of_the_mean_size": 0.8, "mean_absolute_difference_in_changes_between_members_as_percent_of_their_mean_size": 11.0}, "B2GP-PLYP-D3(BJ) against ωB97M-V": {"on_each_member's_sign": {"agree": 4, "disagree": 0}, "on_each_pair's_order": {"agree": 6, "disagree": 0}, "mean_difference": -0.02, "mean_absolute_difference_as_percent_of_the_mean_size": 0.2, "mean_absolute_difference_in_changes_between_members_as_percent_of_their_mean_size": 1.2}, "CCSD(T) against ωB97M-V": {"on_each_member's_sign": {"agree": 4, "disagree": 0}, "on_each_pair's_order": {"agree": 6, "disagree": 0}, "mean_difference": 0.118, "mean_absolute_difference_as_percent_of_the_mean_size": 1.1, "mean_absolute_difference_in_changes_between_members_as_percent_of_their_mean_size": 2.2}}}, {"quantity": "the threshold at 0 K of dissociative attachment, with the electron on what remains, in eV", "methods_and_checks": ["A threshold is the least energy that an electron has to bring for the parts at rest, with no barrier or resonance calculated, and a negative one means that the step gives out energy. Single points in PySCF, in a triple-zeta basis with diffuse functions (quadruple zeta for CCSD(T)), on ωB97X-D3(BJ) structures, with a shared spin–orbit shift and, unless the value is vertical, zero-point energy. A member may never have been made. Each ion has the lowest form that any start reached. Other isomers weren't searched for, and may lie lower. Thresholds of attachment aren't checked against measurements."], "members": [{"member": "e⁻ + GeH3Me → GeH3⁻ + CH3", "ωB97M-V": 1.68, "PBE0-D3(BJ)": 1.67, "r²SCAN-D4": 1.48, "B2GP-PLYP-D3(BJ)": 1.76, "CCSD(T)": 1.71}, {"member": "e⁻ + GeH2Me2 → GeH2Me⁻ + CH3", "ωB97M-V": 1.95, "PBE0-D3(BJ)": 1.95, "r²SCAN-D4": 1.76, "B2GP-PLYP-D3(BJ)": 2.01, "CCSD(T)": 1.98}, {"member": "e⁻ + GeHMe3 → GeHMe2⁻ + CH3", "ωB97M-V": 2.12, "PBE0-D3(BJ)": 2.14, "r²SCAN-D4": 1.94, "B2GP-PLYP-D3(BJ)": 2.16, "CCSD(T)": 2.15}, {"member": "e⁻ + GeMe4 → GeMe3⁻ + CH3", "ωB97M-V": 2.22, "PBE0-D3(BJ)": 2.24, "r²SCAN-D4": 2.04, "B2GP-PLYP-D3(BJ)": 2.24, "CCSD(T)": 2.22}], "agreement": {"margin": 0.05, "all methods": {"on_each_member's_sign": {"agree": 4, "disagree": 0}, "on_each_pair's_order": {"agree": 6, "disagree": 0}}, "PBE0-D3(BJ) against ωB97M-V": {"on_each_member's_sign": {"agree": 4, "disagree": 0}, "on_each_pair's_order": {"agree": 6, "disagree": 0}, "mean_difference": 0.0075, "mean_absolute_difference_as_percent_of_the_mean_size": 0.6, "mean_absolute_difference_in_changes_between_members_as_percent_of_their_mean_size": 6.1}, "r²SCAN-D4 against ωB97M-V": {"on_each_member's_sign": {"agree": 4, "disagree": 0}, "on_each_pair's_order": {"agree": 6, "disagree": 0}, "mean_difference": -0.188, "mean_absolute_difference_as_percent_of_the_mean_size": 9.4, "mean_absolute_difference_in_changes_between_members_as_percent_of_their_mean_size": 3.9}, "B2GP-PLYP-D3(BJ) against ωB97M-V": {"on_each_member's_sign": {"agree": 4, "disagree": 0}, "on_each_pair's_order": {"agree": 6, "disagree": 0}, "mean_difference": 0.05, "mean_absolute_difference_as_percent_of_the_mean_size": 2.5, "mean_absolute_difference_in_changes_between_members_as_percent_of_their_mean_size": 11.2}, "CCSD(T) against ωB97M-V": {"on_each_member's_sign": {"agree": 4, "disagree": 0}, "on_each_pair's_order": {"agree": 6, "disagree": 0}, "mean_difference": 0.0225, "mean_absolute_difference_as_percent_of_the_mean_size": 1.1, "mean_absolute_difference_in_changes_between_members_as_percent_of_their_mean_size": 5.0}}}]}